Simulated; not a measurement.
{"formula": "Li2CoF4", "space_group": "C2/m", "property": "relaxed structure and formation energy", "method": {"name": "r²SCAN+U (U = 2.3 eV on Co)", "program": "dft", "known_error": "On oxides and halides with a U in our tests, it missed measured formation enthalpies by 0.03 eV per atom and volumes by 1% on average. Its competing phases and elements may have used any of our builds. Put on one zero, their energies agreed within 0.13 meV per atom in nine of ten, but about one magnetic run in fifty ended in another state."}, "notes": ["A learned potential took the relaxation's first steps, and DFT finished it. No distortion of lower symmetry was looked for, except any that an order of spins or orbitals brings, so the crystal may be unstable against one.", "The hull is built from a list of measured and predicted phases of these elements, in the same method. Most of those were relaxed by a learned potential and then loosely by DFT, which in a few left the potential's cell as it was.", "The energies of the metals with a U, and of O₂, F₂ and Cl₂, each have a shift that is fitted to measured formation enthalpies.", "In our tests on fluorides of Cr and Co, the method favoured the metal's higher valence by about 0.2 eV per metal atom, which bears on the energy above the hull.", "A label such as Li1 counts that element's sites, in the structure's order.", "The formation energy is relative to bcc Li, Co's fitted energy and F₂'s fitted energy.", "Its gap is called direct or indirect in the zone of the magnetic cell, which is twice as large as the crystal's primitive cell and folds its bands.", "In our tests on five chlorides and bromides, the gap in r²SCAN with a U was up to 1.5 eV too narrow. We have tested no fluoride, whose gap may be several eV too narrow.", "r²SCAN+U can choose the wrong magnetic order, or give one to a crystal that really has none.", "With a U, an order of the d orbitals can distort a crystal far more than it really does."], "caution": "Some of these results are doubtful; see the notes after them.", "structure": {"cell": {"a": 10.061, "b": 6.055, "c": 5.807, "beta": 124.92}, "sites": [["Li", "2a", 0, 0, 0], ["Li", "2c", 0, 0, 0.5], ["Li", "4i", 0.3843, 0, 0.6336], ["Co", "4e", 0.25, 0.25, 0], ["F", "4i", 0.2451, 0, 0.7566], ["F", "4i", 0.2471, 0, 0.2351], ["F", "8j", 0.0078, 0.2335, 0.7581]], "relaxed_in": "r²SCAN+U (U = 2.3 eV on Co)", "before_relaxation": {"source": "a guess, made by putting other elements into another crystal's structure, and relaxing or resizing it with learned potentials", "space_group": "Imma", "cell": {"a": 5.781, "b": 5.956, "c": 8.252}, "sites": [["Li", "4c", 0.25, 0.25, 0.25], ["Li", "4e", 0, 0.25, 0.6345], ["Co", "4a", 0, 0, 0], ["F", "8h", 0, 0.0164, 0.2408], ["F", "8i", 0.2414, 0.25, 0.0046]]}}, "values": {"formation_energy_eV_per_atom": -2.811, "energy_above_hull_meV_per_atom": 20, "band_gap_eV": 3.8, "gap_is_direct": true, "least_direct_gap_eV": 3.8, "density_g_per_cm3": 3.41, "volume_Å3_per_atom": 10.36, "magnetic_order": "antiferromagnetic", "kind_of_order_is_decided_in_this_method": false, "net_moment_μB_per_formula_unit": 0.0, "dimensions_of_bonding": 3, "is_polar": false, "nearest_neighbours_Å": {"Li–F": 1.9, "Co–F": 2.0}, "neighbours": {"Li1 and Li2": "6 F at 2.02 to 2.04 Å [LiF₆ octahedron, angles 87 to 93°]", "Li3": "4 F (2 at 1.90 and 2 at 1.91 Å) [LiF₄ tetrahedron, angles 106 to 115°]", "Co": "6 F (2 at 2.00 and 4 at 2.05 Å) [CoF₆ octahedron, angles 85 to 95°]", "F1 and F2": "2 Li at 1.90 to 2.04 Å and 2 Co at 2.05 Å", "F3": "3 Li (1 at 1.91 and 2 at 2.03 Å) and 1 Co at 2.00 Å"}, "shortest_distances_of_other_pairs_Å": {"Li–Li": 2.9, "Li–Co": 2.94, "Co–Co": 3.03}, "lowest_mixture_of_other_formulas": [{"formula": "LiF", "space_group": "Fm-3m", "share_of_atoms": 0.571, "formation_energy_eV_per_atom": -3.182, "structure_is_from": "the Materials Project"}, {"formula": "CoF2", "space_group": "P4_2/mnm", "share_of_atoms": 0.429, "formation_energy_eV_per_atom": -2.363, "structure_is_from": "the Materials Project"}], "energy_above_that_mixture_meV_per_atom": 20}, "notes_on_the_results": {"notes": ["The crystal's structure is within 0.1 Å of space group Imma.", "The crystal's relaxation began in space group Imma with 14 atoms in the primitive cell, and didn't keep that symmetry.", "Through their 6 F, Li1 and Li2 each share edges with 2 Li and 4 Co, and corners with 6 Li (Li–F–Li 125°). Through its 4 F, Li3 shares corners with 6 Li (Li–F–Li 125°) and 6 Co. Through its 6 F, Co shares edges with 4 Li and 2 Co, and corners with 6 Li.", "Another structure of this formula, one built by analogy in space group P4_322, lies 2 meV per atom below the crystal, which counts as a tie, and has nearly the same volume.", "The magnetic order is undecided, since the lowest states are too close to rank with confidence.", "The gap depends on the order: in r²SCAN+U and on the same k-points, another state, with a net moment of 3.0 μB per formula unit, has a gap that is 0.07 eV narrower.", "Occupations of the d shells' natural orbitals, out of 1 for each spin, with U = 2.3 eV on Co: Co, majority 1.00 × 5 and minority 1.00 × 2, 0.10, 0.08, 0.03.", "The electrons with a U may settle in several states, and this is the lowest that a search found in this cell. The orbitals with a U have less symmetry than the starting structure, and the atoms were free to follow."]}, "run_times": {"relaxation_and_ground_state": ["The learned potential PET-OMat, first guess at the structure, which DFT may not use (14 atoms): 10 s on 4 vCPUs (AMD EPYC).", "r²SCAN+U single point, 19 runs: from 9 s (14 atoms, 48 k-points, light settings) to 35 s (14 atoms, 4×4×4 k-mesh, spin-polarised) on 4 vCPUs (Intel Xeon), summing to 7.3 min.", "r²SCAN+U single point, 3 runs (spin-polarised, light settings): from 5 s (28 atoms, 24 k-points) to 17 s (56 atoms, 12 k-points) on 16 vCPUs, summing to 34 s.", "r²SCAN+U search for the lowest filling of the orbitals, 3 runs (spin-polarised, light settings): from 47 s (28 atoms, 8 k-points) to 1.7 min (14 atoms, 16 k-points) on 4 vCPUs (Intel Xeon), summing to 4.2 min.", "r²SCAN+U relaxation, 5 runs (spin-polarised): from 11 s (14 atoms, 4×4×4 k-mesh, 5 steps) to 42 s (28 atoms, 144 k-points, 2 steps) on 16 vCPUs (Intel Xeon), summing to 1.7 min.", "r²SCAN+U single point with band energies, 2 runs (28 atoms, 144 k-points, spin-polarised): 33 s (bands at 21 k-points) and 75 s (bands at 96 k-points) on 16 vCPUs (Intel Xeon).", "Together these used 1.9 vCPU-hours."]}}